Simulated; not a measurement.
{"formula": "Sm4Mo4O11", "space_group": "Pbam", "property": "orbital make-up of the electronic states", "method": {"name": "r²SCAN+U (U = 2.7 eV on Mo), with Löwdin's projections of the states", "program": "our DFT code", "known_error": "In our tests on eleven compounds of Cr to Ni, VASP's U, which acts on other orbitals than our DFT code's, gave the d states 1 to 9 points more of the valence edge, in one made the lowest empty state another band's, and moved the d states' centre up by up to 0.4 eV and the anion's p down by up to 0.6 in the five where those were compared, while another choice of orbitals often changes a share by 10 to 60% of itself."}, "notes": ["Our DFT code projects the states on free atoms' orbitals, made orthogonal by Löwdin's method, and our own script averages over energy, so counts and shares are approximate.", "A shell's centre is the mean energy of the middle 80% of its filled states, over all its element's atoms, and its marks are the means around their 10% and 90% points. Its count includes its share of the bonds, so a formally empty shell has one too.", "What a shell has below the lowest energy that is counted, as in the 2s bands of N, O and F, is left out, so its count can be short.", "Energies are from the valence-band top, and states are counted down to −12 eV. A shell may have gaps between its marks, so its centre is a mean and needn't be a level. Weight in a distant band can pull a mark far out, and the centre too.", "The U lowers the filled states of the shell that it acts on and raises the empty ones, so these figures depend on its size.", "The shares of the highest filled and the lowest empty state are means over any states that are degenerate with them. Those within 0.3 eV can differ, since a flatter band nearby can outweigh that state.", "The rest of the states lies in shells that aren't named, such as most elements' outer s, or in no orbital, as between the atoms. Most metals' empty p shells aren't projected on, so their neighbours' counts and shares take in part of that weight.", "The d shell of Sm is wide enough to take in part of the neighbours' states, so its weight in the filled states can be too high.", "The remaining notes are on the crystal's structure and ground state.", "A real form can lie above another if it is made at high pressure or temperature. DFT can also misrank two forms, as r²SCAN puts rutile above anatase, and hcp Co above bcc.", "Sm is calculated as trivalent, with its 4f electrons held in the core, so their moment and levels are left out. Its PAW file is pslibrary's, regenerated with an added f projector that was set by agreement with VASP.", "Sm's empty 4f level may really lie below the conduction band, and narrow the gap.", "The gap in r²SCAN+U may be too narrow, but a U on Mo or W can also open a gap in a crystal that is really a metal.", "r²SCAN+U can choose the wrong magnetic order, or give one to a crystal that really has none."], "caution": "The crystal's structure or ground state is in some doubt; see the notes after the results.", "structure": {"cell": {"a": 10.926, "b": 16.204, "c": 5.773}, "sites": [["Sm", "4g", 0.0802, 0.0981, 0], ["Sm", "4g", 0.1851, 0.7773, 0], ["Sm", "4h", 0.0978, 0.2384, 0.5], ["Sm", "4h", 0.1208, 0.9236, 0.5], ["Mo", "4g", 0.0944, 0.4291, 0], ["Mo", "4h", 0.0838, 0.4391, 0.5], ["Mo", "8i", 0.134, 0.5863, 0.2248], ["O", "4e", 0, 0, 0.2552], ["O", "4g", 0.0411, 0.6638, 0], ["O", "4g", 0.2396, 0.5145, 0], ["O", "4h", 0.0497, 0.6502, 0.5], ["O", "4h", 0.223, 0.5257, 0.5], ["O", "8i", 0.0393, 0.827, 0.2538], ["O", "8i", 0.1853, 0.3636, 0.2602], ["O", "8i", 0.2291, 0.1723, 0.2369]], "relaxed_in": "r²SCAN+U (U = 2.7 eV on Mo)", "starting_structure": "a measured one from the Crystallography Open Database"}, "values": {"filled_shells": {"Sm 5d": {"electrons_per_atom": 1.2, "centre_eV": -3.99, "lower_mark_eV": -5.7, "upper_mark_eV": -2.5}, "Mo 4d": {"electrons_per_atom": 4.4, "centre_eV": -3.3, "lower_mark_eV": -6.4, "upper_mark_eV": -0.7}, "O 2p": {"electrons_per_atom": 4.9, "centre_eV": -3.95, "lower_mark_eV": -6.0, "upper_mark_eV": -2.0}}, "shares_within_0.3_eV_of_the_valence_band_top_percent": {"Mo 4d": 74, "O 2p": 21, "Sm 5d": 1, "the rest": 3}, "shares_within_0.3_eV_of_the_conduction_band_bottom_percent": {"Mo 4d": 79, "O 2p": 16, "Sm 5d": 2, "the rest": 3}, "shares_of_the_highest_filled_state_percent": {"Mo 4d": 70, "O 2p": 25, "Sm 5d": 1, "the rest": 4}, "shares_of_the_lowest_empty_state_percent": {"Mo 4d": 78, "O 2p": 16, "Sm 5d": 2, "the rest": 4}}, "ground_state": {"method": "r²SCAN+U", "program": "our DFT code", "energy_above_hull_meV_per_atom": 154, "magnetic_order_without_4f_moments": "ferrimagnetic", "kind_of_order_is_decided_in_this_method": false}, "notes_on_the_results": {"notes": ["The remaining notes are on the crystal's structure and ground state.", "Started from a learned potential's guess instead, DFT relaxes the crystal into another form, with space group Pbam and 13.85 Å³ per atom, which is 36 meV per atom lower.", "Another structure of this formula, one from the Materials Project in space group Pbam, which starts out like the crystal and relaxes to a lower minimum that is 3% larger in volume, lies 36 meV per atom below the crystal.", "The lowest calculated mixture of competing phases rests on the fitted energy of Mo, with which that metal's compounds are usually off by 0.1 eV for each of its atoms, and seldom by over 0.3. Alloys and other metal-rich compounds of Mo are left out in r²SCAN+U, and one of them might lower the mixture.", "Its opposed Mo moments are equal, as in an antiferromagnet, and it counts as ferrimagnetic only because the cell that was calculated lacks the symmetry that relates their sites in the structure that is given.", "In its magnetic order, a distortion shifts atoms by up to 0.06 Å, which is averaged out in the structure that is given.", "The electrons with a U may settle in several states, and this is the lowest that a search found in this cell.", "A U works against bonds between atoms of Mo or W, and favours moments in their place: in our tests with r²SCAN, it removed the pairs of MoO₂'s measured structure, and took the real La₂Mo₂O₇ from 9 to 67 meV per atom above the hull. This crystal has such bonds, so its energy above the hull is probably too high. Here such atoms have moments and lie near enough to bond, so those moments, the structure and any gap may be false."]}, "run_times": {"this_property": ["Our DFT code, r²SCAN+U single point with density of states (152 atoms, 3×3×3 k-mesh, 144-point k-mesh for the density of states, spin-polarised): 2.7 h on 32 vCPUs (Intel Xeon)."]}}